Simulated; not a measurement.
{"formula": "Cs2PaW3O12", "space_group": "R-3m", "property": "relaxed structure and formation energy", "method": {"name": "r²SCAN", "program": "dft", "known_error": "On compounds of Pa to Cm in our tests, with or without rVV10, it missed over 50 measured formation enthalpies by 0.07 to 0.08 eV per atom and 147 volumes by 2.2% on average. Its competing phases and elements may have used any of our builds. Put on one zero, their energies agreed within 0.13 meV per atom in nine of ten, but about one magnetic run in fifty ended in another state."}, "notes": ["A learned potential took the relaxation's first steps, and DFT finished it. No distortion of lower symmetry was looked for, except any that an order of spins or orbitals brings, so the crystal may be unstable against one.", "The values with spin–orbit coupling rest on a further run, with no atom moved. All the others leave it out. With Pa to Cm we haven't tested the coupling's effect on the formation energy against measurement, and it can differ much between functionals and between programs.", "The hull is built from a list of measured and predicted phases of these elements, in the same method. Most of those were relaxed by a learned potential and then loosely by DFT, which in a few left the potential's cell as it was.", "In our tests the cohesive energies of 22 transition metals missed by 0.4 eV per atom on average, and a compound carries its elements' errors in proportion.", "In our tests the cohesive energies of Th to Cm missed by up to 1 eV per atom.", "The states at the Fermi level are averaged over about 0.1 eV.", "A label such as O1 counts that element's sites, in the structure's order.", "The formation energy is relative to bcc Cs, tetragonal Pa, bcc W and O₂ molecules.", "Our list of phases has no other structure of this formula, so none was compared.", "Few compounds of Pa have been made, so a missing competing phase is likelier than usual.", "Protactinium has no stable isotope, so this crystal is radioactive."], "structure": {"cell": {"a": 7.352, "c": 18.983}, "sites": [["Cs", "6c", 0, 0, 0.3809], ["Pa", "3a", 0, 0, 0], ["W", "9d", 0.5, 0, 0.5], ["O", "18h", 0.1223, 0.8777, 0.1791], ["O", "18h", 0.1386, 0.8614, 0.9328]], "relaxed_in": "r²SCAN", "before_relaxation": {"source": "a calculated one from the Alexandria database", "space_group": "R-3m", "cell": {"a": 7.492, "c": 19.199}, "sites": [["Cs", "6c", 0, 0, 0.3819], ["Pa", "3a", 0, 0, 0], ["W", "9d", 0.5, 0, 0.5], ["O", "18h", 0.1237, 0.8763, 0.1806], ["O", "18h", 0.1355, 0.8645, 0.9329]]}}, "values": {"formation_energy_eV_per_atom": -2.645, "energy_above_hull_meV_per_atom": 24, "cohesive_energy_eV_per_atom": 6.3, "band_gap_eV": 0.0, "states_at_fermi_level_per_eV_per_atom": 0.37, "unenhanced_sommerfeld_coefficient_mJ_per_K2_per_mol_of_atoms": 0.88, "density_g_per_cm3": 6.95, "volume_Å3_per_atom": 16.46, "magnetic_order": "none", "list_of_orders": [{"order": "parallel spins", "energy_meV_per_magnetic_atom": -5.9}, {"order": "no moments", "energy_meV_per_magnetic_atom": 0}], "formation_energy_with_spin_orbit_eV_per_atom": -2.647, "band_gap_with_spin_orbit_eV": 0.0, "states_at_fermi_level_with_spin_orbit_per_eV_per_atom": 0.35, "dimensions_of_bonding": 3, "is_polar": false, "nearest_neighbours_Å": {"W–O": 1.92, "Pa–O": 2.18, "Cs–O": 3.3}, "neighbours": {"Cs": "15 O at 3.30 to 3.71 Å [3 more O at 4.14 Å]", "Pa": "6 O at 2.18 Å [PaO₆ octahedron]", "W": "6 O at 1.92 Å [WO₆ octahedron]", "O1": "2 W at 1.92 Å (147° apart) and 2 Cs at 3.37 and 3.67 Å", "O2": "1 W at 1.92 Å, 1 Pa at 2.18 Å and 3 Cs (1 at 3.30 and 2 at 3.71 Å)"}, "shortest_distances_of_other_pairs_Å": {"W–W": 3.68, "Pa–W": 3.81}, "lowest_mixture_of_other_formulas": [{"formula": "CsW3O9", "space_group": "P6/mmm", "share_of_atoms": 0.568, "formation_energy_eV_per_atom": -2.395, "structure_is_from": "the Materials Project"}, {"formula": "Cs2WO4", "space_group": "Pnma", "share_of_atoms": 0.236, "formation_energy_eV_per_atom": -2.377, "structure_is_from": "the Materials Project"}, {"formula": "Pa2O5", "space_group": "R-3m", "share_of_atoms": 0.194, "formation_energy_eV_per_atom": -3.848, "structure_is_from": "our own calculations"}, {"formula": "W", "share_of_atoms": 0.002}], "energy_above_that_mixture_meV_per_atom": 24}, "notes_on_the_results": {"notes": ["Through its 6 O, Pa shares corners with 6 W. Through its 6 O, W shares corners with 2 Pa and 4 W (W–O–W 147°). That count leaves out Cs.", "This is the lowest state found from seven collinear starts. The list's distances and energies, per Pa or W atom, are from rougher runs with fewer k-points, on the structure relaxed from parallel spins. The differences below zero are too small for those runs to tell, and the lowest had no final run.", "Its Fermi level lies about 0.2 eV above a gap of about 2.5 eV, with 1 electron between them for every 18 atoms."]}, "run_times": {"relaxation_and_ground_state": ["The learned potential PET-MAD, first guess at the structure, which DFT may not use (18 atoms): 14 s on 4 vCPUs (AMD EPYC).", "r²SCAN single point, 4 runs (18 atoms): from 10 s (4×4×4 k-mesh, light settings) to 59 s (4×4×4 k-mesh, spin-polarised, light settings) on 4 vCPUs, summing to 1.8 min.", "r²SCAN single point, 7 runs: from 6 s (18 atoms, 7×7×7 k-mesh) to 30 s (36 atoms, 32 k-points, spin-polarised, light settings) on 16 vCPUs, summing to 2.0 min.", "r²SCAN relaxation, 3 runs (18 atoms, 4 steps): from 13 s (5×5×5 k-mesh, spin-polarised) to 17 s (7×7×7 k-mesh) on 16 vCPUs, summing to 47 s.", "r²SCAN single point with band energies (18 atoms, 196 k-points, bands at 101 k-points): 13 s on 16 vCPUs (AMD EPYC).", "r²SCAN single point with density of states (18 atoms, 4×4×4 k-mesh, 8×8×8 k-mesh for the density of states): 11 s on 16 vCPUs (Intel Xeon).", "r²SCAN+SOC single point with density of states (18 atoms, 4×4×4 k-mesh, 8×8×8 k-mesh for the density of states): 24 s on 16 vCPUs (Intel Xeon).", "Together these used 66 vCPU-minutes."]}}